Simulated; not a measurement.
{"formula": "Y3Ge4", "space_group": "Cmcm", "property": "vacancy", "of": {"defect": "Ge vacancy", "site": ["Ge", "4a", 0, 0, 0], "charge": 0}, "method": {"name": "r²SCAN supercell, relaxed in a fixed cell", "program": "dft", "known_error": "In 25 pure metals the vacancy's energy was 0.3 eV from the measured one on average and up to 1.1 eV off; no alloy or metallic compound was checked, and of magnetic compounds only two oxides, whose O vacancies were 0.3 and 0.9 eV too high."}, "notes": ["It is in a supercell of 70 atoms that repeats every 10.7 Å.", "Its cell was run without spin, so no moment was looked for.", "In the compound the chemical potential of Ge is at most its element's, and wherever it is lower, the vacancy costs less by as much.", "An element's sites are numbered in the order in which the structure lists them."], "values": {"formation_energy_with_its_atom_put_in_its_element_eV": 1.12, "the_same_with_no_atom_moved_eV": 1.2, "element_as": "Ge (space group Fd-3m)", "change_of_net_moment_muB": null}, "structure": {"cell": {"a": 4.075, "b": 10.672, "c": 14.267}, "sites": [["Y", "4c", 0, 0.0461, 0.25], ["Y", "8f", 0, 0.3309, 0.0965], ["Ge", "4a", 0, 0, 0], ["Ge", "4c", 0, 0.7731, 0.25], ["Ge", "8f", 0, 0.3797, 0.6091]], "relaxed_in": "r²SCAN", "starting_structure": "a calculated one from the Materials Project"}, "ground_state": {"method": "r²SCAN", "program": "dft", "energy_above_hull_meV_per_atom": 0, "magnetic_order": "none"}, "notes_on_the_results": {"notes": ["Of the sites that DFT relaxed, the cheapest is Ge1.", "Relaxing moves the nearest atoms: 4 Ge by 0.02 Å inwards on average; 4 Y by 0.03 Å outwards on average.", "A learned potential (PET-OMat) gave DFT its first guesses, and found no other low minimum by pushing the atoms around this vacancy. Also relaxed: Ge3, 0.49 eV higher (its largest move is Ge's 0.51 Å and its tightest new contact is Ge–Y at 3.39 Å); Ge2, 0.64 eV higher (its largest move is Ge's 0.52 Å and its tightest new contact is Ge–Y at 3.16 Å)."]}, "run_times": {"this_property": ["The learned potential PET-OMat, relaxations of a supercell with a vacancy (69 atoms, 3 defect positions): 44 s on 16 vCPUs (Intel Xeon).", "r²SCAN relaxation in a fixed cell, 6 runs (18 k-points): from 4.5 min (70 atoms, 4 steps) to 36 min (69 atoms, 10 steps) on 16 vCPUs, summing to 84 min.", "r²SCAN single point, 5 runs: from 40 s to 5.1 min (both of those: 69 atoms, 18 k-points) on 16 vCPUs, summing to 16 min.", "r²SCAN single point (14 atoms, 90 k-points): 13 s on 4 vCPUs (AMD EPYC).", "Together these used 27 vCPU-hours.", "Its runs, timed or not, include those on the perfect crystal, but not any shared ones behind its element's energy."]}}